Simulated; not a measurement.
{"formula": "La3Mg2Co", "space_group": "Cmmm", "property": "Bader charges", "method": {"name": "r²SCAN, with Bader's analysis of the density", "program": "our DFT code", "known_error": "In our tests on over 100 crystals, our DFT code's and VASP's mean charges of an element differed by 0.01 e in the median, and by about 0.3 e at most, in perchlorates, where our DFT code's match a calculation with all the electrons."}, "notes": ["Sites are numbered by element in the order of the structure's list, and are given only where an element's atoms differ by 0.05 e or more.", "A Bader charge is not an oxidation state: in a salt it's usually smaller, and in an alloy it also counts how the atoms share the space.", "Our own script averages the atoms' charges, and gives any maximum of the density on a bond between two like atoms of a non-metal or metalloid to those atoms.", "Electrons between the atoms, as in an electride, count as an atom's unless the density has a maximum there.", "The remaining notes are on the crystal's structure and ground state.", "r²SCAN puts the magnetic metals Cr, Fe and Co too low in energy beside many of their compounds, so one that has been made can seem unstable, most of all where that element is among its competing phases."], "values": {"mean_charges_e": {"La": 0.76, "Mg": -0.44, "Co": -1.4}, "charges_of_unlike_sites_e": {"La1": 0.64, "La2": 0.83}, "mean_basin_volumes_Å3": {"La": 30.0, "Mg": 30.7, "Co": 22.8}}, "structure": {"cell": {"a": 5.396, "b": 17.784, "c": 3.63}, "sites": [["La", "2a", 0, 0, 0], ["La", "4j", 0, 0.3784, 0.5], ["Mg", "4i", 0, 0.2045, 0], ["Co", "2b", 0.5, 0, 0]], "relaxed_in": "r²SCAN", "starting_structure": "a calculated one from the Alexandria database"}, "ground_state": {"method": "r²SCAN", "program": "our DFT code", "energy_above_hull_meV_per_atom": 95, "magnetic_order": "none"}, "run_times": {"this_property": ["Our DFT code, r²SCAN single point with Bader charges (6 atoms, 480 k-points, spin-polarised): 83 s on 4 vCPUs (AMD EPYC)."]}}